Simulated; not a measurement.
{"material": "amorphous Zr₅₅Ta₂₁Al₁₇Lu₇ oxide", "nominal_atomic_percent": {"Al": 5.7, "Lu": 2.35, "O": 66.5, "Ta": 7.04, "Zr": 18.43}, "how_its_cells_were_made": "The learned potential PET-MAD-S 1.6 cooled 6 melts of about 100 atoms (starting temperature 3500 to 4000 K) at 78 to 89 K/ps, with its pressure corrected to DFT's, to 45% of their starting temperature, and then to 300 K in a few ps. VASP, in r²SCAN+rVV10 without spin, then relaxed each glass's atoms and volume at 0 K. Springs kept the hot anions from pairing. So fast a quench leaves more disorder than a real glass has, and the composition may really crystallise or unmix.", "cells": 6, "density": {"method": "The volume that VASP's r²SCAN+rVV10 gave after the learned potential's quench.", "known_error": "It was 4% from the measured density (root mean square) in 45 oxide glasses and dense films.", "g_per_cm3": 6.09}, "thermal_conductivity": {"method": "Calculated by the harmonic theory of Allen and Feldman, in r²SCAN+rVV10 without spin, by our plane-wave PAW DFT code. That relaxed each cell's atoms again at its volume, to 0.003 eV/Å, and found its force constants by perturbation theory, at 500 eV and Γ. They were interpolated to 4×4×4 wavevectors, with the long-ranged forces of the Born charges. A mode's diffusivity sums its couplings to the others by the heat flux, and we gave that sum's delta function a Gaussian's standard deviation of 1.2 meV, which is four spacings of the lower half of the modes. The modes have Bose–Einstein statistics, and the structure is frozen at every temperature. Anharmonicity, the long free paths of sound waves, any electrons' heat and a film's interfaces are left out.", "known_error": "It usually reads low, and it failed its check on films. For about 55 bulk oxide glasses at room temperature, it gave a median 0.8 of the measured value, and 0.65 to 1.1 for eight in ten. About a quarter of those were measured as diffusivities, which we multiplied by our own heat capacities. For 19 oxide and nitride films the median was 0.8 too, but that range was 0.5 to 1.6, and it predicted the changes between one laboratory's films no better than assuming none. In–Zn and In–Ga–Zn oxides read 0.45 to 0.75, and no oxide of Hf or Zr could be checked. Other temperatures are nearly unchecked, and the cold values can be much lower still, as Si₃N₄'s was at 100 K.", "numerical_tests": "In tests on three to fourteen oxide cells each, other k-points, a higher cutoff or HSE06 moved the value at 300 K by under 2%. Twice the atoms moved Al₂O₃'s by 2%, and SiO₂'s by −1 ± 8%. VASP's force constants, with our own sum, agreed within 3% in two cells.", "cautions": ["Some of these results are doubtful; see the notes after them."], "at_300_k_w_per_m_k": 0.916, "its_standard_error_over_the_cells": 0.02, "by_cell_at_300_k_w_per_m_k": {"1": 0.896, "2": 0.983, "3": 0.919, "4": 0.926, "5": 0.921, "6": 0.85}, "thermal_diffusivity_at_300_k_mm2_per_s": 0.374, "by_temperature_w_per_m_k": {"100 K": 0.429, "150 K": 0.612, "200 K": 0.747, "250 K": 0.845, "300 K": 0.916, "400 K": 1.01, "500 K": 1.06, "600 K": 1.09}, "notes_on_the_results": {"cautions": ["In cell 1, some interpolated modes away from Γ are imaginary, and are left out."]}}, "minimum_thermal_conductivity": {"method": "Cahill and Pohl's formula, for comparison, with the speeds of sound from Voigt's averages of VASP's r²SCAN+rVV10 elastic constants. For those a learned potential proposed how the ions follow a strain.", "known_error": "For about 75 oxides and nitrides, the value at 300 K was a median 1.0 times the measured one, and 0.7 to 1.6 for eight in ten. Such cells' Young's moduli average about a fifth under the measured ones, so the speeds are probably a tenth low.", "longitudinal_and_transverse_speeds_km_per_s": [5.29, 2.81], "at_300_k_w_per_m_k": 1.0, "at_high_temperature_w_per_m_k": 1.1}, "thermodynamics": {"method": "Our harmonic sums over the same r²SCAN+rVV10 modes of our DFT code, at constant volume.", "known_error": "They weren't checked against measurements. They leave out anharmonicity, expansion, the glass transition and the configurational entropy.", "heat_capacity_j_per_g_k": {"100 K": 0.156, "150 K": 0.242, "200 K": 0.311, "250 K": 0.363, "300 K": 0.402, "400 K": 0.452, "500 K": 0.481, "600 K": 0.498}, "vibrational_entropy_at_300_k_j_per_k_and_mole_of_atoms": 18.5, "zero_point_energy_mev_per_atom": 72.0}, "vibrations": {"method": "Our sums over the same harmonic r²SCAN+rVV10 modes and Allen–Feldman diffusivities of our DFT code, with the cells pooled. A participation ratio is 1 where all atoms share a mode's energy equally.", "known_error": "They weren't checked against measurements. In four cells of various glasses, VASP's wavenumbers agreed within about 5 cm⁻¹ (root mean square). So small a cell describes the lowest band poorly, and overstates a localised mode's participation ratio.", "columns": ["per cent of the modes", "their mean diffusivity in mm²/s", "per cent of the conductivity at 300 K", "their mean participation ratio at Γ", "per cent of the infrared intensity at Γ, by the Born charges of every cell"], "by_wavenumber_per_cm": {"0 to 50": [1.3, 1.023, 5.0, 0.16, 0.1], "50 to 100": [6.0, 0.548, 11.9, 0.22, 0.7], "100 to 150": [8.3, 0.446, 13.0, 0.29, 1.7], "150 to 200": [8.6, 0.419, 12.3, 0.36, 3.5], "200 to 250": [8.6, 0.373, 10.6, 0.4, 6.0], "250 to 300": [8.3, 0.35, 9.1, 0.42, 10.1], "300 to 350": [7.7, 0.334, 7.7, 0.42, 11.2], "350 to 400": [7.2, 0.311, 6.3, 0.41, 10.8], "400 to 450": [7.2, 0.31, 5.8, 0.39, 10.8], "450 to 500": [6.6, 0.287, 4.5, 0.35, 8.6], "500 to 550": [6.1, 0.268, 3.6, 0.31, 8.5], "550 to 600": [5.3, 0.293, 3.1, 0.29, 6.9], "600 to 650": [3.8, 0.298, 2.1, 0.26, 5.7], "650 to 700": [3.7, 0.288, 1.7, 0.26, 4.9], "700 to 750": [3.2, 0.296, 1.4, 0.26, 3.8], "750 to 800": [2.9, 0.287, 1.1, 0.21, 2.7], "800 to 850": [2.5, 0.246, 0.7, 0.16, 1.9], "850 to 900": [1.7, 0.133, 0.2, 0.09, 1.4], "900 to 950": [0.8, 0.071, 0.0, 0.06, 0.7]}}, "dielectric_response": {"method": "Perturbation theory in r²SCAN+rVV10 by our DFT code, on a shifted 2×2×2 mesh, with the ions' part from the harmonic modes at Γ. One soft mode can dominate that part in a cell, so these are medians over every cell.", "known_error": "These weren't themselves checked against measurements. In 356 oxide cells both constants were a median 2% above those of a method in VASP, whose static constant erred by about 25% against measured oxides. That one was 1.6 to 1.8 times too high for five of nine films with much La or Zr, and only 0.4 to 0.6 of the four highest measured constants, those of Nb₂O₅, SrTa₂O₆, LaLuO₃ and a bismuth borate.", "electronic_dielectric_constant": 4.28, "static_dielectric_constant": 20.5, "mean_born_charges_e": {"Al": 3.05, "Lu": 3.78, "O": -2.43, "Ta": 5.73, "Zr": 5.14}}, "run_times": ["r²SCAN+rVV10 relaxation, perturbation theory with a field and Allen–Feldman sums in our DFT code, 6 runs (99 to 101 atoms): 493 to 656 s each on 16 vCPUs (AMD EPYC)."]}